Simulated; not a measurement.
{"formula": "InAm2NbO7", "space_group": "Imma", "property": "Bader charges", "method": {"name": "r²SCAN, with Bader's analysis of the density", "program": "our DFT code", "known_error": "In our tests on over 100 crystals, our DFT code's and VASP's mean charges of an element differed by 0.01 e in the median, and by about 0.3 e at most, in perchlorates, where our DFT code's match a calculation with all the electrons."}, "notes": ["A Bader charge is not an oxidation state: in a salt it's usually smaller, and in an alloy it also counts how the atoms share the space.", "Our own script averages the atoms' charges, and gives any maximum of the density on a bond between two like atoms of a non-metal or metalloid to those atoms.", "The values leave out spin–orbit coupling.", "The remaining notes are on the crystal's structure and ground state.", "Nearly all the compounds of Am from which the hull is built are copies of like elements' compounds, so a missing competing phase is likelier than usual.", "A partly filled 5f shell has several states in r²SCAN, and a calculation can end in one that is up to 0.1 eV per atom above the lowest, with another gap and another ranking of the magnetic orders. In our tests against measurement, r²SCAN bound trivalent americium too weakly, by about 0.8 eV for each Am atom, and tetravalent by 0.4. So it can make americium divalent where it really isn't.", "The ground state's moments on americium are the spins alone, without the orbital moments that spin–orbit coupling brings. In trivalent americium, the usual kind, the orbital moment cancels the spin, so americium may really have no moment.", "r²SCAN puts the filled 5f levels of americium too high and the empty ones too low, so the real gap may be much wider than r²SCAN's, as it was by 1.5 to 2 eV in our tests of three dioxides.", "The ground state's two gaps alone don't show whether spin–orbit coupling has inverted the bands.", "r²SCAN can choose the wrong magnetic order, or give one to a crystal that really has none."], "structure": {"cell": {"a": 7.362, "b": 7.604, "c": 10.609}, "sites": [["In", "4c", 0.25, 0.25, 0.25], ["Am", "4a", 0, 0, 0], ["Am", "4d", 0.25, 0.25, 0.75], ["Nb", "4b", 0, 0, 0.5], ["O", "4e", 0, 0.25, 0.1473], ["O", "4e", 0, 0.25, 0.5582], ["O", "4e", 0, 0.25, 0.8719], ["O", "16j", 0.1991, 0.0283, 0.3758]], "relaxed_in": "r²SCAN", "starting_structure": "a guess, made by putting other elements into another crystal's structure, with its cell estimated from like compounds, by learned potentials and a fit to DFT's volumes"}, "values": {"mean_charges_e": {"In": 1.99, "Am": 2.1, "Nb": 2.9, "O": -1.3}, "mean_basin_volumes_Å3": {"In": 11.9, "Am": 17.5, "Nb": 8.9, "O": 13.2}}, "ground_state": {"method": "r²SCAN", "program": "our DFT code", "energy_above_hull_meV_per_atom": 8, "magnetic_order": "ferromagnetic"}, "run_times": {"this_property": ["Our DFT code, r²SCAN single point with Bader charges (22 atoms, 128 k-points, spin-polarised): 89 s on 16 vCPUs (Intel Xeon)."]}}